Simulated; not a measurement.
{"molecule": "In(NMe2)3", "what": "The cross section and rate for the ionisation of tris(dimethylamido)indium by electrons, with its polarisability, in the gas", "formula": "C6H18InN3", "ligands": {"NMe2": "dimethylamido"}, "about": "Each species is calculated as one molecule in vacuum, in its lowest form found. Molecules are chosen to fill series, and some have never been made.", "series": ["The ions of M(NMe2)3, in the gas", "The ions of In(NMe2)2X, in the gas", "The ions of InX3, in the gas", "The ions of InH₃₋ₙ(NMe2)ₙ, in the gas", "The ions of InMe₃₋ₙ(NMe2)ₙ, in the gas", "The ions of InCl₃₋ₙ(NMe2)ₙ, in the gas", "The ions of In(NMe2)ₙ, in the gas"], "method": {"structure": "The lowest form found of the neutral, a singlet, from starts that the learned potential OrbMol-v2 proposed. It was relaxed in ωB97X-D3(BJ), in PySCF.", "cross_section": "The binary-encounter-Bethe (BEB) model of Kim and Rudd (Phys. Rev. A 50, 3954), a formula with no fitted constant, on the binding and kinetic energies of Hartree–Fock orbitals from PySCF 2.15.1. Those are in def2-TZVP. The level with the largest share (90%) of the orbital that ωB97X-D3(BJ)'s ion lacks is moved to ωB97M-V's vertical ionisation energy, as is any that lies above that, and the others keep Hartree–Fock's energies, which are often too deep. The rates depend strongly on those levels, so they're rougher than the peak. It's the total over all the ions that a collision gives, but leaves out excitation followed by autoionisation. Orbitals of like energies are listed together. Atoms beyond Ne have that basis uncontracted, and SBKJC core potentials, after Huo and Kim (Chem. Phys. Lett. 319, 576). Ionisation from those cores is left out.", "on_G₀W₀'s_levels": "The same sum, on ωB97X-D3(BJ)'s orbitals in that basis, with their binding energies from PySCF's G₀W₀ (density-fitted, by analytic continuation), and with no level moved. Each estimates a band of the photoelectron spectrum, without spin–orbit coupling, though beyond about 20 eV a real band often breaks up into satellites. Levels that DFT puts deeper than 40 eV only keep DFT's energies, and are marked so. A level's make-up is Löwdin's, in the free atoms' orbitals.", "dipole_and_polarisability": "ωB97M-V without its VV10 term, in PySCF, with all electrons in x2c-TZVPPall and diffuse functions. The polarisability is the electronic part alone, from the dipole in small static fields."}, "checks_against_measurements": ["On 13 measured peak cross sections of main-group molecules (etchants, CO2 and halides of Si, Ga, Ge and Sn), BEB on Hartree–Fock's levels is off by a mean of 1.54 Å² (20.6%), and it misses the limits that were set beforehand (20% in values, 50% in their differences, and 85% of those with the right sign). Its mean signed error is -9.8%, and its largest is 3.71 Å². Its differences between related molecules are 38% off, and 10 of the 11 that are clearly not zero have the right sign. On those 13, BEB on G₀W₀'s levels is off by 22.7%, and misses the limits too. On 7 more (alcohols, oxides of nitrogen and C2H2), which are too few to judge, the two are off by 12.5% and 20.6%, or 16.1% and 19.5% with a rough value for SiMe4.", "The rates, and the cross sections away from the peak, aren't checked.", "On 240 measured photoelectron bands up to 20 eV, of 50 small closed-shell molecules with no metal (matched in order), G₀W₀ is off by a mean of 0.24 eV (1.6%) and at most 1.0 eV, which passes the limit of 3% that was set beforehand. On 58 measured first bands of closed shells, many with heavy atoms, G₀W₀ is off by a mean of 0.15 eV (1.3%) and at most 0.5 eV, which passes the limit of 3% that was set beforehand. Radicals' aren't checked.", "On 16 measured polarisabilities (of hydrides, halides, three metallocenes and OsO4), ωB97M-V is off by a mean of 0.31 Å³ (3.6%), which passes the limit of 6% that was set beforehand, as do its trends. It had no case like this one, so this counts as unchecked."], "vertical_ionisation_energy_eV": {"ωB97M-V": 7.54, "PBE0-D3(BJ)": 7.09, "r²SCAN-D4": 6.76, "B2GP-PLYP-D3(BJ)": 7.48}, "Hartree–Fock_orbitals_[binding_eV,kinetic_eV,electrons]": [[8.8, 43.1, 4, "moved to the ionisation energy"], [9.5, 37.6, 2], [11.6, 44.2, 4], [13.4, 33.5, 4], [13.8, 33.5, 4], [14.3, 27.3, 6], [15.8, 34.9, 6], [16.4, 27.0, 6], [16.7, 27.7, 4], [17.6, 27.9, 2], [22.0, 42.2, 6], [25.5, 38.7, 6], [27.6, 116.1, 10], [31.9, 48.9, 6], [96.9, 89.5, 6], [144.1, 59.6, 2], [305.9, 436.0, 12], [422.4, 601.9, 6]], "BEB_cross_section_Å²": {"8 eV": 0.187, "10 eV": 1.13, "12 eV": 2.25, "15 eV": 4.48, "20 eV": 10.0, "30 eV": 18.5, "50 eV": 26.0, "70 eV": 27.8, "100 eV": 27.2, "200 eV": 21.9, "500 eV": 13.1, "1000 eV": 7.97}, "its_peak": {"eV": 76, "Å²": 27.8}, "BEB_rate_coefficient_for_Maxwellian_electrons_m³_per_s": {"kT = 2 eV": {"value": 1.3e-15, "with_the_methods'_highest_and_lowest_ionisation_energies": [1.3e-15, 2.1e-15]}, "kT = 3 eV": {"value": 7.6e-15, "with_the_methods'_highest_and_lowest_ionisation_energies": [7.6e-15, 1e-14]}, "kT = 5 eV": {"value": 4e-14, "with_the_methods'_highest_and_lowest_ionisation_energies": [4e-14, 4.7e-14]}, "kT = 10 eV": {"value": 1.9e-13, "with_the_methods'_highest_and_lowest_ionisation_energies": [1.9e-13, 2.1e-13]}}, "on_G₀W₀'s_levels": {"G₀W₀_levels_[binding_eV,kinetic_eV,electrons,make-up]": [[7.7, 44.7, 4, "76% N 2p"], [8.5, 37.6, 2, "63% N 2p, 20% H 1s"], [10.7, 45.9, 4, "49% N 2p"], [12.7, 33.5, 4, "43% C 2p, 30% H 1s"], [13.0, 33.8, 4, "52% C 2p, 34% H 1s"], [13.6, 28.0, 6, "59% C 2p, 38% H 1s"], [14.7, 36.3, 6, "49% C 2p, 27% N 2p"], [15.1, 27.2, 6, "53% C 2p, 26% H 1s"], [15.5, 28.6, 4, "49% C 2p, 23% H 1s"], [16.3, 28.8, 2, "38% C 2p, 28% N 2p"], [19.6, 44.1, 6, "31% H 1s, 23% C 2p"], [22.5, 38.6, 2, "48% C 2s, 32% H 1s"], [22.6, 44.2, 4, "45% C 2s, 30% H 1s"], [23.9, 107.8, 6, "85% In 4d"], [23.9, 119.6, 4, "98% In 4d"], [27.1, 49.3, 6, "43% N 2s, 25% C 2s"], [84.6, 89.8, 6, "99% In 4p", "DFT's"], [127.7, 60.4, 2, "99% In 4s", "DFT's"], [279.9, 435.5, 12, "99% C 1s", "DFT's"], [391.4, 601.4, 6, "100% N 1s", "DFT's"]], "BEB_cross_section_Å²": {"8 eV": 0.0971, "10 eV": 1.16, "12 eV": 2.48, "15 eV": 5.31, "20 eV": 11.9, "30 eV": 21.5, "50 eV": 29.4, "70 eV": 31.1, "100 eV": 30.3, "200 eV": 24.2, "500 eV": 14.3, "1000 eV": 8.73}, "its_peak": {"eV": 74, "Å²": 31.1}, "BEB_rate_coefficient_for_Maxwellian_electrons_m³_per_s": {"kT = 2 eV": 1.4e-15, "kT = 3 eV": 8.6e-15, "kT = 5 eV": 4.7e-14, "kT = 10 eV": 2.2e-13}, "agreement": "Its first level, at 7.74 eV, is 3% above ωB97M-V's vertical ionisation energy. Its peak is 12% above that on Hartree–Fock's levels, and its rate at kT = 3 eV is 14% above theirs."}, "in_ωB97M-V": {"dipole_moment_D": 0.33, "mean_polarisability_Å³": 21.3}, "atoms_in_ωB97X-D3(BJ)_Å": "In 0.000 0.000 0.000; C -2.958 -0.615 -0.396; N -1.749 -0.930 0.331; C -1.968 -1.840 1.433; H -3.439 -1.530 -0.797; H -3.714 -0.103 0.236; H -2.742 0.041 -1.254; H -1.030 -2.038 1.975; H -2.364 -2.817 1.086; H -2.696 -1.440 2.169; C 1.812 -2.237 0.996; N 1.721 -0.851 0.594; C 2.920 -0.096 0.874; H 2.663 -2.746 0.499; H 1.961 -2.355 2.090; H 0.899 -2.788 0.722; H 3.797 -0.501 0.329; H 3.180 -0.104 1.954; H 2.803 0.958 0.574; C -1.066 2.640 -1.096; N 0.041 1.712 -1.051; C 1.242 2.225 -1.669; H -0.827 3.602 -0.594; H -1.355 2.885 -2.139; H -1.954 2.222 -0.596; H 1.066 2.500 -2.729; H 1.628 3.134 -1.160; H 2.045 1.471 -1.658", "run_times": ["ωB97X-D3(BJ) relaxations of a neutral species, with its vibrations, and its single points in four functionals and with spin–orbit coupling, and its ions at that structure, its Hartree–Fock orbitals and its dipole in small fields, in PySCF (28 atoms): 1,350 s on 16 vCPUs (AMD EPYC).", "ωB97X-D3(BJ) single points of a neutral and its cation, with the neutral's Hartree–Fock orbitals and G0W0 levels, in PySCF (28 atoms): 975 s on 16 vCPUs (AMD EPYC)."]}